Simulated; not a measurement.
{"material": "amorphous Ba₀.₆Hf₀.₄O₁.₄ on 4H-SiC", "family": "amorphous insulators on GaN and silicon carbide", "design": {"channel": "4H-SiC", "host": "Ba", "guest": "Hf", "share": 0.4, "nitrogen": 0}, "what": "one cell of amorphous Ba₀.₆Hf₀.₄O₁.₄", "formula": "Ba24Hf16O56", "method": "Quenched from the melt with the learned potential PET-MAD, which also gave the vibrations, and relaxed with its cell in r²SCAN (our DFT code). The gap with vibrations is from one snapshot, so its difference from the gap at rest is noisy. A gap is at Γ. It passes over one filled level for every 20 anions, and up to as many empty ones that are spread over fewer than ten atoms. The optical permittivity is from r²SCAN in VASP.", "check_against_measurements": {"summary": "Barriers for holes were compared with 18 photoemission values from three groups, mostly of simple oxides on GaN. A change of insulator within one group's values was 0.63 eV off, against 1.03 eV for predicting no change, but among the metal oxides alone it was hardly better than predicting no change. Barriers for electrons failed the same check (1.6 eV off, no better than no change), and oxynitrides, the interface's own dipole and the other properties are unchecked.", "properties": {"barrier for holes": {"bar": "missed, with an error in a change of 0.63 eV, where 0.5 was allowed and predicting no change gives 1.03", "least_change_taken_as_resolved": "0.65 eV"}}, "failed": {"barrier for electrons": "an error in a change of 1.63 eV, against a bar of 0.50 and 1.60 for predicting no change"}}, "known_limit": "Against 12 measured cases on GaN and SiC, ten of this method's conduction edges were within about 0.8 eV, as often high as low. MgO's was about 3 eV too low, and that of an oxide of Al and Ti 1.5 eV too high. So a change in the barrier for electrons between insulators was no better than predicting none.", "caveats": ["By our own rule, a cell is partly crystallised if its cations' strongest Bragg peak is over half a perfect crystal's. Glassy ones have 0.15 to 0.4 of it, and some lie between.", "The hybrid's gaps of these glasses can miss those of real films by about 2 eV either way. Silica's is 9.9 eV against a measured 8.9 (Afanas'ev and Stesmans, 2000), and MgO's barriers on GaN are 2.3 eV for holes and 0.1 for electrons, against a measured 1.2 and 2.8 (Supardan and colleagues, 2019)."], "quench_ps": 13.8, "partly_crystallised": false, "density_g_cm3": 5.986, "optical_permittivity_zz": 3.305, "gap_ev": {"r2scan": 3.183, "hse06": 4.109, "dielectric_dependent_pbe0": 5.274, "dielectric_dependent_pbe0_with_vibrations": 5.202}, "cations": {"Ba": {"anions_around": 5.583, "median_bond_angstrom": 2.697}, "Hf": {"anions_around": 4.875, "median_bond_angstrom": 2.001}}, "largest_force_left_ev_angstrom": 0.052, "structure_from_learned_potential": {"lattice_angstrom": [[12.437, 0.0, 0.0], [0.0, 12.437, 0.0], [0.0, 0.0, 12.437]], "sites_fractional": [["Ba", 0.8166, 0.7865, 0.1957], ["O", 0.4557, 0.3199, 0.3654], ["Ba", 0.2949, 0.4413, 0.2576], ["O", 0.4044, 0.2442, 0.8584], ["O", 0.2506, 0.1308, 0.4186], ["O", 0.2065, 0.4701, 0.5012], ["Ba", 0.2681, 0.1144, 0.177], ["Ba", 0.5342, 0.3482, 0.738], ["Ba", 0.1112, 0.2836, 0.4], ["Ba", 0.2509, 0.8228, 0.3869], ["Ba", 0.4556, 0.1161, 0.4651], ["Hf", 0.804, 0.3334, 0.8442], ["Hf", 0.2863, 0.1349, 0.8466], ["O", 0.995, 0.0647, 0.1725], ["O", 0.32, 0.8482, 0.7991], ["O", 0.9083, 0.9056, 0.3318], ["Hf", 0.5838, 0.3732, 0.4525], ["O", 0.0986, 0.5011, 0.3071], ["Ba", 0.0352, 0.2115, 0.0249], ["O", 0.5323, 0.1121, 0.2713], ["O", 0.4282, 0.9906, 0.0857], ["O", 0.2351, 0.5995, 0.8668], ["O", 0.4112, 0.2641, 0.1231], ["O", 0.8718, 0.3008, 0.1542], ["Hf", 0.6604, 0.548, 0.9177], ["O", 0.3492, 0.6559, 0.6101], ["Ba", 0.5437, 0.1505, 0.9737], ["Hf", 0.2152, 0.6553, 0.0112], ["O", 0.6851, 0.6572, 0.0313], ["Hf", 0.5243, 0.9673, 0.2082], ["O", 0.8541, 0.2914, 0.6977], ["O", 0.7495, 0.9147, 0.7488], ["O", 0.9067, 0.6283, 0.4178], ["O", 0.962, 0.692, 0.7114], ["O", 0.3922, 0.6015, 0.3784], ["Ba", 0.5139, 0.6376, 0.1546], ["O", 0.4258, 0.0194, 0.8531], ["O", 0.6657, 0.6836, 0.3135], ["O", 0.1657, 0.3124, 0.1445], ["Hf", 0.5321, 0.2794, 0.2226], ["Ba", 0.0656, 0.3364, 0.7164], ["O", 0.0894, 0.9595, 0.4842], ["Hf", 0.6752, 0.7911, 0.6952], ["O", 0.1019, 0.1884, 0.5831], ["Ba", 0.8329, 0.5519, 0.6384], ["O", 0.7027, 0.4857, 0.4732], ["O", 0.7219, 0.4605, 0.7875], ["Ba", 0.9339, 0.8121, 0.5249], ["O", 0.6685, 0.9329, 0.1571], ["O", 0.6561, 0.2392, 0.1223], ["Hf", 0.0238, 0.0091, 0.3265], ["O", 0.9502, 0.3528, 0.9002], ["O", 0.9542, 0.1482, 0.3819], ["O", 0.8786, 0.8373, 0.0103], ["O", 0.1157, 0.6959, 0.4941], ["O", 0.6959, 0.2154, 0.8516], ["O", 0.7272, 0.7355, 0.5598], ["Ba", 0.5302, 0.7478, 0.4598], ["O", 0.244, 0.8096, 0.0236], ["O", 0.2721, 0.0731, 0.6999], ["O", 0.6225, 0.263, 0.5533], ["O", 0.7469, 0.4296, 0.9937], ["Ba", 0.8437, 0.2864, 0.489], ["O", 0.5737, 0.4349, 0.1828], ["Ba", 0.7976, 0.1199, 0.2278], ["Ba", 0.678, 0.8578, 0.9579], ["Hf", 0.4075, 0.9523, 0.6937], ["O", 0.4741, 0.7932, 0.9722], ["Ba", 0.167, 0.7226, 0.6997], ["Hf", 0.7356, 0.3826, 0.1481], ["O", 0.3094, 0.567, 0.1019], ["Ba", 0.4318, 0.669, 0.8015], ["O", 0.6791, 0.6767, 0.8065], ["Ba", 0.7132, 0.1039, 0.6847], ["Ba", 0.0666, 0.9075, 0.062], ["Hf", 0.0625, 0.553, 0.449], ["O", 0.9809, 0.4369, 0.5271], ["Ba", 0.3131, 0.3867, 0.975], ["O", 0.2353, 0.0411, 0.9696], ["O", 0.3281, 0.9429, 0.5502], ["O", 0.461, 0.8741, 0.3158], ["O", 0.4757, 0.4467, 0.5611], ["O", 0.5138, 0.5013, 0.9047], ["O", 0.5219, 0.8257, 0.6743], ["Hf", 0.1918, 0.0634, 0.5495], ["O", 0.6789, 0.3106, 0.3296], ["O", 0.1559, 0.9422, 0.2578], ["O", 0.0625, 0.6467, 0.0438], ["Ba", 0.0041, 0.4653, 0.136], ["Hf", 0.3603, 0.9018, 0.9537], ["Ba", 0.9106, 0.6757, 0.9064], ["O", 0.1788, 0.2486, 0.8677], ["Hf", 0.768, 0.5769, 0.361], ["O", 0.5203, 0.0543, 0.646], ["O", 0.8105, 0.51, 0.2261], ["Hf", 0.3507, 0.5374, 0.5151]]}, "structure_after_r2scan": {"lattice_angstrom": [[12.293, -0.048, -0.125], [-0.048, 12.547, -0.024], [-0.125, -0.024, 12.676]], "sites_fractional": [["Ba", 0.821, 0.7876, 0.2004], ["O", 0.4528, 0.3223, 0.3642], ["Ba", 0.2998, 0.4441, 0.2548], ["O", 0.4018, 0.2399, 0.8658], ["O", 0.2526, 0.1301, 0.4262], ["O", 0.1997, 0.4745, 0.5122], ["Ba", 0.274, 0.1199, 0.1768], ["Ba", 0.5244, 0.3409, 0.7377], ["Ba", 0.1211, 0.2873, 0.4087], ["Ba", 0.2516, 0.8256, 0.397], ["Ba", 0.4588, 0.1022, 0.4617], ["Hf", 0.8038, 0.3358, 0.8364], ["Hf", 0.2825, 0.1309, 0.8512], ["O", 0.9991, 0.0661, 0.1751], ["O", 0.3171, 0.8481, 0.7995], ["O", 0.9096, 0.912, 0.3321], ["Hf", 0.5795, 0.3673, 0.4605], ["O", 0.0985, 0.4941, 0.3142], ["Ba", 0.0325, 0.2107, 0.0211], ["O", 0.5273, 0.1129, 0.2636], ["O", 0.4287, 0.9826, 0.088], ["O", 0.235, 0.6006, 0.8628], ["O", 0.4185, 0.2723, 0.1273], ["O", 0.8763, 0.3005, 0.1388], ["Hf", 0.661, 0.5494, 0.9017], ["O", 0.3493, 0.66, 0.6059], ["Ba", 0.5438, 0.1508, 0.9806], ["Hf", 0.2199, 0.6536, 0.0057], ["O", 0.6897, 0.651, 0.019], ["Hf", 0.5255, 0.9667, 0.2112], ["O", 0.8545, 0.279, 0.6999], ["O", 0.7398, 0.9199, 0.7697], ["O", 0.8964, 0.6219, 0.4095], ["O", 0.9592, 0.6951, 0.7102], ["O", 0.3862, 0.6007, 0.3817], ["Ba", 0.5227, 0.6306, 0.1393], ["O", 0.4247, 0.0186, 0.8571], ["O", 0.6679, 0.6761, 0.3038], ["O", 0.1716, 0.3137, 0.1358], ["Hf", 0.5414, 0.2813, 0.2307], ["Ba", 0.0656, 0.3368, 0.7183], ["O", 0.0872, 0.9633, 0.4856], ["Hf", 0.6709, 0.8013, 0.6992], ["O", 0.1048, 0.1931, 0.584], ["Ba", 0.822, 0.5642, 0.6276], ["O", 0.6963, 0.4842, 0.4635], ["O", 0.7259, 0.4632, 0.7761], ["Ba", 0.9326, 0.8122, 0.5158], ["O", 0.6708, 0.9335, 0.1623], ["O", 0.66, 0.2421, 0.1257], ["Hf", 0.0287, 0.0138, 0.3274], ["O", 0.9503, 0.3558, 0.8965], ["O", 0.9621, 0.1532, 0.3793], ["O", 0.8822, 0.8307, 0.017], ["O", 0.108, 0.6954, 0.4914], ["O", 0.6897, 0.2229, 0.8521], ["O", 0.7261, 0.7582, 0.5638], ["Ba", 0.5369, 0.7423, 0.4542], ["O", 0.2422, 0.8079, 0.0184], ["O", 0.2632, 0.0683, 0.7072], ["O", 0.6178, 0.2644, 0.5668], ["O", 0.7438, 0.4291, 0.9779], ["Ba", 0.845, 0.2795, 0.4963], ["O", 0.5952, 0.4352, 0.1965], ["Ba", 0.8029, 0.1263, 0.2293], ["Ba", 0.6803, 0.8568, 0.9644], ["Hf", 0.403, 0.9559, 0.6978], ["O", 0.4731, 0.7901, 0.9693], ["Ba", 0.1637, 0.7225, 0.6965], ["Hf", 0.7421, 0.3837, 0.1262], ["O", 0.3149, 0.5659, 0.0966], ["Ba", 0.4297, 0.6717, 0.7963], ["O", 0.6716, 0.6787, 0.7972], ["Ba", 0.7088, 0.1051, 0.6931], ["Ba", 0.0705, 0.9074, 0.0703], ["Hf", 0.0565, 0.5508, 0.4496], ["O", 0.9724, 0.441, 0.5296], ["Ba", 0.3116, 0.3827, 0.976], ["O", 0.2344, 0.0402, 0.9734], ["O", 0.3246, 0.9475, 0.5547], ["O", 0.4675, 0.8875, 0.33], ["O", 0.4715, 0.4464, 0.5629], ["O", 0.5127, 0.5026, 0.8975], ["O", 0.517, 0.8319, 0.6743], ["Hf", 0.1909, 0.0654, 0.5539], ["O", 0.6727, 0.2865, 0.3517], ["O", 0.1605, 0.9434, 0.2639], ["O", 0.0684, 0.6393, 0.0401], ["Ba", 0.015, 0.463, 0.1363], ["Hf", 0.3601, 0.8998, 0.9529], ["Ba", 0.9148, 0.6751, 0.9055], ["O", 0.175, 0.244, 0.8682], ["Hf", 0.7629, 0.5611, 0.344], ["O", 0.5123, 0.0613, 0.6512], ["O", 0.8192, 0.5028, 0.2129], ["Hf", 0.3476, 0.5384, 0.5162]]}, "run_times": ["r²SCAN and HSE06 on the channel's crystal in our DFT code (8 atoms): 8 s on 16 vCPUs (Intel Xeon).", "melt, quench and vibrations of the glass with PET-MAD, 6 runs (96 atoms): 1,616 to 1,726 s each on 4 vCPUs (AMD EPYC).", "r²SCAN relaxation of the glass in our DFT code, 6 runs (96 atoms): 256 to 1,363 s each on 16 vCPUs (AMD EPYC, Intel Xeon).", "levels of the glass in our DFT code, once with HSE06 and twice with dielectric-dependent PBE0, 6 runs (96 atoms): 517 to 951 s each on 16 vCPUs (AMD EPYC).", "melt and quench of the insulator on the channel with PET-MAD, 10 runs (264 atoms): 1,079 to 1,382 s each on 16 vCPUs (AMD EPYC).", "r²SCAN relaxation of the stack in our DFT code, 10 runs (360 atoms): 238 to 875 s each on 16 vCPUs (Intel Xeon)."]}